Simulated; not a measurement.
{"formula": "Fe5Co2", "space_group": "I4/mmm", "property": "plasma frequency and Fermi velocity", "method": {"name": "r²SCAN", "program": "The DFT code and BoltzTraP2 26.3.1", "known_error": "In our tests on 28 metals, its plasma frequencies missed the measured ones by 13% in the median and were mostly too high, most of all in the magnets Fe and FeSn, at 1.7 and 2.6 times the measured."}, "notes": ["BoltzTraP2 interpolated the bands from 3927 irreducible k-points. The sums over the Fermi surface are at 300 K, without spin–orbit coupling. The plasma frequency is Drude's, unscreened. All electrons are taken to have one mean free path λ, which isn't calculated. Correlations that make electrons heavier are left out.", "These are the figures of the magnetic order that is given, and can change much with that order.", "The remaining notes are on the crystal's structure and ground state.", "r²SCAN puts the magnetic metals Cr, Fe and Co too low in energy beside many of their compounds, so one that has been made can seem unstable, most of all where that element is among its competing phases.", "r²SCAN can give a metal moments that are too large, or that the real one lacks, and can choose the wrong order."], "structure": {"cell": {"a": 2.835, "c": 20.036}, "sites": [["Fe", "2a", 0, 0, 0], ["Fe", "4e", 0, 0, 0.1454], ["Fe", "4e", 0, 0, 0.4283], ["Co", "4e", 0, 0, 0.2848]], "relaxed_in": "r²SCAN", "starting_structure": "a calculated one from the Alexandria database"}, "values": {"plasma_frequency_eV": 6.02, "rms_fermi_velocity_1e5_m_per_s": 6.17, "resistivity_times_mean_free_path_1e-16_ohm_m2": 11.2, "lowest_plasma_frequency_eV": 5.95, "highest_plasma_frequency_eV": 6.14, "resistivity_times_mean_free_path_along_best_axis_1e-16_ohm_m2": 10.7, "resistivity_times_mean_free_path_along_worst_axis_1e-16_ohm_m2": 12.3, "spin_polarisation_of_current_percent": 79}, "ground_state": {"method": "r²SCAN", "program": "dft", "energy_above_hull_meV_per_atom": 59, "magnetic_order": "ferromagnetic"}, "notes_on_the_results": {"notes": ["The plasma frequency is 5.95 eV in the ab plane and 6.14 along c, with a root mean square of 6.02.", "The resistivity times λ is 10.7 × 10⁻¹⁶ Ω m² in the ab plane and 12.3 along c, with a harmonic mean of 11.2.", "The mean plasma frequency is 5.68 eV for the majority spin and 1.97 eV for the minority spin, which add in squares. In these sums the two spins have 0.13 and 0.29 states per eV and atom, with root-mean-square velocities of 10.5 and 2.43 × 10⁵ m/s. With one relaxation time, the current's spin polarisation is 79%, in favour of the majority spin.", "The remaining notes are on the crystal's structure and ground state.", "The crystal lies 59 meV per atom above another structure of this formula, one from Alexandria in space group R-3m."]}, "run_times": {"this_property": ["r²SCAN single point with band energies, 20 runs (7 atoms, 1,152 k-points, spin-polarised): from 9 s (bands at 286 k-points) to 41 s (bands at 399 k-points) on 16 vCPUs, summing to 7.9 min.", "BoltzTraP2, band interpolation and Boltzmann transport, 4 runs (7 atoms, 16 bands): from 29 s (106 irreducible k-points) to 60 s (1,596 irreducible k-points) on 4 vCPUs (AMD EPYC), summing to 2.9 min.", "BoltzTraP2, band interpolation and Boltzmann transport (7 atoms, 16 bands, 3,927 irreducible k-points): 2.7 min on 32 vCPUs (AMD EPYC).", "Together these used 3.7 vCPU-hours."]}}